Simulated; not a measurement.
{"formula": "Cs2K3NpS6", "space_group": "C2/m", "property": "orbital make-up of the electronic states", "method": {"name": "r²SCAN+rVV10, with Löwdin's projections of the states", "program": "our DFT code", "known_error": "In our tests on 61 crystals, our DFT code and VASP agreed within 0.05 eV on a centre and 1 point on a share nine times in ten, but another choice of orbitals often changes a share by 10 to 60% of itself, and typically moves a centre by 0.1 eV, or by 0.3 for an early metal's d and 0.7 for a metal's p."}, "notes": ["Our DFT code projects the states on free atoms' orbitals, made orthogonal by Löwdin's method, and our own script averages over energy, so counts and shares are approximate.", "A shell's centre is the mean energy of the middle 80% of its filled states, over all its element's atoms, and its marks are the means around their 10% and 90% points. Its count includes its share of the bonds, so a formally empty shell has one too.", "Energies are from the valence-band top, and states are counted down to −12 eV, or −17 for Cs 5p, K 3p, Np 6d and S 3p. A shell may have gaps between its marks, so its centre is a mean and needn't be a level. Weight in a distant band can pull a mark far out, and the centre too.", "In reality the 5f states of Np are much changed by spin–orbit coupling and by correlation, which are left out, so their figures are only a rough guide.", "The shares of the highest filled and the lowest empty state are means over any states that are degenerate with them. Those within 0.3 eV can differ, since a flatter band nearby can outweigh that state.", "The rest of the states lies in shells that aren't named, such as most elements' outer s, or in no orbital, as between the atoms. Most metals' empty p shells aren't projected on, so their neighbours' counts and shares take in part of that weight.", "The empty d shell of Cs isn't projected on, so the other atoms' shares take in part of that weight.", "The d shell of Np is wide enough to take in part of the neighbours' states, so its weight in the filled states can be too high.", "These states are calculated without spin–orbit coupling, which would split Cs 5p.", "The remaining notes are on the crystal's structure and ground state.", "With spin–orbit coupling a gap in r²SCAN+rVV10 is usually too narrow, so it needn't be nearer the real one than the gap without."], "caution": "The crystal's structure or ground state is in some doubt; see the notes after the results.", "structure": {"cell": {"a": 8.244, "b": 13.84, "c": 7.262, "beta": 113.46}, "sites": [["Cs", "4g", 0, 0.1632, 0], ["K", "2c", 0, 0, 0.5], ["K", "4h", 0, 0.3262, 0.5], ["Np", "2b", 0, 0.5, 0], ["S", "4i", 0.3271, 0, 0.2106], ["S", "8j", 0.2009, 0.3705, 0.2218]], "relaxed_in": "r²SCAN+rVV10", "starting_structure": "a calculated one from the Alexandria database"}, "values": {"filled_shells": {"Cs 5p": {"electrons_per_atom": 6.0, "centre_eV": -7.66, "lower_mark_eV": -7.8, "upper_mark_eV": -7.3}, "K 3p": {"electrons_per_atom": 6.0, "centre_eV": -13.27, "lower_mark_eV": -13.3, "upper_mark_eV": -13.1}, "Np 6d": {"electrons_per_atom": 3.0, "centre_eV": null, "lower_mark_eV": null, "upper_mark_eV": -2.0}, "Np 5f": {"electrons_per_atom": 3.9, "centre_eV": -1.17, "lower_mark_eV": -1.5, "upper_mark_eV": -1.0}, "S 3p": {"electrons_per_atom": 4.7, "centre_eV": -1.37, "lower_mark_eV": -2.4, "upper_mark_eV": -0.2}}, "shares_within_0.3_eV_of_the_valence_band_top_percent": {"S 3p": 96, "Np 5f": 1, "the rest": 3}, "shares_within_0.3_eV_of_the_conduction_band_bottom_percent": {"Np 5f": 100}, "shares_of_the_highest_filled_state_percent": {"S 3p": 97, "the rest": 3}, "shares_of_the_lowest_empty_state_percent": {"Np 5f": 100}}, "ground_state": {"method": "r²SCAN+rVV10", "program": "our DFT code", "energy_above_hull_meV_per_atom": 161, "magnetic_order": "none"}, "notes_on_the_results": {"notes": ["Part of Np 6d lies far down, among the s bands, which pull its lower mark down to −11.4 eV, and can pull its centre too, which comes out at −4.19 eV, so neither is given as a value.", "The highest energy at which Cs 5p holds most of the states is −7.46 eV, and the next band begins 4.75 eV above that. The highest energy at which K 3p holds most of the states is −13.11 eV, and the next band begins 1.30 eV above that.", "The remaining notes are on the crystal's structure and ground state.", "At its size, the gap in r²SCAN+rVV10 is typically 20 to 40% too narrow, by our tests, and can be under half the real one."]}, "run_times": {"this_property": ["Our DFT code, r²SCAN+rVV10 single point with density of states (12 atoms, 5×5×5 k-mesh, 9×9×9 k-mesh for the density of states): 35 s on 16 vCPUs (AMD EPYC)."]}}